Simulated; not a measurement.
{"film": "silicon-rich hydrogenated amorphous silicon nitride (SiN:H) with 13% H", "guest": "Ru", "method": "Plane-wave PAW DFT in our DFT code, at Γ, in fixed periodic cells with one added atom of the guest. Many starts were proposed by a learned potential, and r²SCAN found every structure here, with a cutoff of 330 eV, coarse grids and a held total spin. Energies are single points at those structures, with a free spin and the program's search for lower electronic states, in r²SCAN, r²SCAN+rVV10 and PBEsol at 570 eV, and in HSE06 and DD-PBE0 at 510 eV. (The cutoffs are smooth, and the program's warnings quote their upper ends, 10% higher.) Another method may prefer another site, spin or path than r²SCAN's. DD-PBE0 is PBE0 with 1/ε∞ of exact exchange, here 0.25. A full shell with a wide gap was tested for a magnetic state only in r²SCAN. There is no spin–orbit coupling, and no thermal or zero-point term. A cell's highest filled and lowest empty Kohn–Sham levels are given where they lie at the guest, shifted for its images, which can put them outside the gap.", "cells": "The film is modelled by 5 periodic cells, with no surface, which were chosen from 12 for a low energy and a wide gap. Each was built from chosen groups, with no dangling bond, by Wooten, Winer and Weaire's bond switching on our own rough springs, at a chosen 2.6 g/cm³, so its chemistry is assumed, and a deposited film has more defects. The learned potential PET-MAD-S 1.6 then relaxed each, with or without a brief anneal, and kept whichever of 50 or more local disturbances lowered it, and r²SCAN+rVV10 relaxed it to zero stress. This record uses 2 of them.", "check_against_measurements": "We found no measured energy of solution or charge level to check these against. Ten ions' bonds in silica, two silicate glasses and As₂Se₃ were a mean of 3.7% from those in X-ray absorption, and mostly too long, which missed our mark of 3%. The measured ions have compensating charges nearby, which these lack, and six are in a glass of another composition.", "known_errors": "Cells scatter by a median 0.14 eV, and in 10 trials another seed's first search moved the stablest energy by a mean of 0.15 eV (each about 6% of a typical one), and at worst by 0.65 eV. In cells four times as large, 9 energies at charge +1 moved by a mean of 0.02 eV (about 1%), 16 at +2 by 0.10 eV (2%), and 10 at higher charges by 0.25 eV (5%), and at worst by 0.53 eV. About a tenth of charged sites have a potential that is centred away from the guest, and can be further off. VASP's r²SCAN, at the same structures, differed from 21 energies of solution by a mean of 0.04 eV (1.5%). A search twice as hard found a site over 0.1 eV lower for 16 of 81 charges, and ended that much higher for 3. Real films have rarer and deeper sites, and other defects, than a few small cells do, and their density may differ.", "film_alone": {"atoms_in_a_cell": {"Si": 52, "N": 56, "H": 16}, "density_g_per_cm3": 2.63, "r²SCAN_permittivity_at_Γ_as_a_median_of_three_cells": {"static": 7.06, "optical": 4.07}, "gap_at_Γ_eV": {"r²SCAN": 2.62, "r²SCAN+rVV10": 2.59, "PBEsol": 2.21, "HSE06": 3.29, "DD-PBE0": 4.03}, "flaws_summed_over_these_cells": {"Si with 3 bonds": 2}}, "definitions": "An energy of solution is that of moving one atom from its own crystal (hcp Ru, relaxed in each semilocal method on a dense mesh), or from the vacuum, to the lowest site found in a cell. Any electrons go to or from the middle of that method's gap. A real contact sets another Fermi level, and each eV higher adds the charge × 1 eV, so a negative energy needn't mean that the metal dissolves. A charge is the whole cell's, and needn't be the guest's oxidation state. Its images are corrected by Kumagai and Oba's scheme. Charges from −1 to +4 were tried. A learned potential relaxed over 100 starts in a cell, in its voids and its bonds, and at each charge r²SCAN relaxed the lowest few and some others. In cell 1 r²SCAN also started from low sites found there for Ir. The guest replaces no atom, so a slow reaction with the film could end lower. A charge has values only if r²SCAN leaves no loose electron, hole or spin in the film in at least half of the cells, though the film's own bonds may take up or give a pair of electrons. A level under 0 or over the gap lies in a band. Two of the film's atoms count as bonded up to 0.33 Å over their covalent radii's sum, unless both are Si, Ge, B or P and they share two or more N, O or C neighbours. A bond is listed as broken or made only if their distance also changes by over 0.5 Å, and a metal's contacts with metals, Si or Ge aren't listed.", "stablest_charge_at_mid-gap": {"r²SCAN": "0", "r²SCAN+rVV10": "0", "PBEsol": "0", "HSE06": "0", "DD-PBE0": "0"}, "its_mean_energy_of_solution_eV": {"from_its_crystal": {"r²SCAN": -0.04, "r²SCAN+rVV10": -0.03, "PBEsol": -0.05}, "from_the_free_atom": {"r²SCAN": -6.31, "r²SCAN+rVV10": -6.7, "PBEsol": -7.82, "HSE06": -5.71, "DD-PBE0": -5.7}}, "references'_moments_μB": {"the_free_atom": 4.0}, "mean_charge_levels_over_the_valence_edge_eV": {"r²SCAN": {"+4/+2": -0.68, "+2/+1": -0.11, "+1/0": 0.03, "0/−1": 1.98}, "r²SCAN+rVV10": {"+4/+2": -0.68, "+2/+1": -0.11, "+1/0": 0.03, "0/−1": 1.98}, "PBEsol": {"+4/+2": -0.78, "+2/0": -0.12, "0/−1": 1.92}, "HSE06": {"+4/+2": -0.3, "+2/+1": 0.34, "+1/0": 0.35, "0/−1": 2.48}, "DD-PBE0": {"+4/+2": 0.07, "+2/+1": 0.71, "+1/0": 0.71, "0/−1": 2.85}}, "methods_agree_on": {"the_stablest_charge": true, "the_sign_from_its_crystal": true, "the_sign_from_the_free_atom": true}, "by_charge": {"−1": {"mean_from_its_crystal_eV": {"r²SCAN": 0.64, "r²SCAN+rVV10": 0.65, "PBEsol": 0.76}, "mean_from_the_free_atom_eV": {"r²SCAN": -5.63, "r²SCAN+rVV10": -6.02, "PBEsol": -7.0, "HSE06": -4.88, "DD-PBE0": -4.86}, "r²SCAN_lowest_sites": {"cell 1": {"from_its_crystal_eV": 0.53, "charge_correction_in_that_eV": 0.27, "film's_bonds_changed": {"broken": {"Si–Si": 2, "Si–N": 2}, "made": {"Si–N": 1}}, "neighbours_Å": "Si 2.17, Si 2.26, Si 2.31, Si 2.34, N 2.35, N 2.36, Si 2.53", "cell's_moment_μB": 1.0, "guest's_Hirshfeld_moment_μB": 0.3, "highest_filled_level": {"over_the_film's_valence_edge_eV": 1.58, "share_on_the_guest": 0.22}, "lowest_empty_level": {"over_the_film's_valence_edge_eV": 2.37, "share_on_the_guest": 0.25}, "atoms_within_3.6_Å_of_the_guest_xyz": "Si 0.83 -0.94 1.76; Si -0.23 1.89 1.22; Si 0.07 -1.38 -1.85; Si 2.16 -0.11 -0.88; N -2.07 -1.02 0.42; N -0.64 1.58 -1.63; Si 0.86 2.21 -0.87; Si -2.18 1.96 -0.84; N 1.88 -1.43 -2.02; Si -1.69 -2.08 1.65; N 2.31 1.52 -1.63; Si -3.18 0.28 0.42; N -0.37 -1.62 2.80; N -1.56 2.88 0.51; N -0.87 -0.61 -3.16; Si -0.46 1.05 -3.26; N -0.57 -3.01 -1.75; N 2.41 -1.01 2.43"}, "cell 2": {"from_its_crystal_eV": 0.75, "charge_correction_in_that_eV": 0.24, "film's_bonds_changed": {"broken": {"Si–Si": 1, "Si–N": 1}}, "neighbours_Å": "H 1.75, N 2.18, Si 2.23, Si 2.28, Si 2.31, Si 2.52", "cell's_moment_μB": 1.0, "guest's_Hirshfeld_moment_μB": 0.24, "highest_filled_level": {"over_the_film's_valence_edge_eV": 1.31, "share_on_the_guest": 0.17}, "lowest_empty_level": {"over_the_film's_valence_edge_eV": 2.42, "share_on_the_guest": 0.2}, "atoms_within_3.6_Å_of_the_guest_xyz": "H -1.12 0.47 -1.26; N 1.54 1.08 -1.11; Si 1.51 -1.46 0.73; Si -1.93 -0.90 -0.69; Si -0.82 -1.43 1.58; Si -0.52 1.78 1.38; Si 0.40 -2.05 -1.41; Si 2.03 2.20 0.06; Si 1.37 0.50 -2.70; N 0.47 -2.59 1.58; N 1.11 2.44 1.55; N -1.40 -2.38 -1.46; H -1.35 2.81 0.69; N 0.86 -1.19 -2.86"}}}, "0": {"mean_from_its_crystal_eV": {"r²SCAN": -0.04, "r²SCAN+rVV10": -0.03, "PBEsol": -0.05}, "mean_from_the_free_atom_eV": {"r²SCAN": -6.31, "r²SCAN+rVV10": -6.7, "PBEsol": -7.82, "HSE06": -5.71, "DD-PBE0": -5.7}, "r²SCAN_lowest_sites": {"cell 1": {"from_its_crystal_eV": 0.17, "film's_bonds_changed": {"broken": {"Si–Si": 2, "Si–N": 2}, "made": {"Si–N": 1}}, "neighbours_Å": "Si 2.19, Si 2.24, N 2.31, N 2.35, Si 2.36, Si 2.38, Si 2.42", "cell's_moment_μB": 0, "highest_filled_level": {"over_the_film's_valence_edge_eV": -0.11, "share_on_the_guest": 0.13}, "lowest_empty_level": {"over_the_film's_valence_edge_eV": 1.72, "share_on_the_guest": 0.21}, "atoms_within_3.6_Å_of_the_guest_xyz": "Si 0.85 -1.02 1.74; Si -0.41 1.78 1.29; N -2.00 -1.10 0.39; N -0.64 1.50 -1.68; Si 0.05 -1.48 -1.84; Si 2.19 -0.21 -0.91; Si 0.89 2.04 -0.94; Si -2.20 1.86 -0.89; N 1.85 -1.54 -2.01; Si -3.16 0.16 0.37; N 2.33 1.39 -1.69; Si -1.68 -2.19 1.62; N -1.59 2.80 0.46; N -0.36 -1.72 2.75; N -0.88 -0.72 -3.15; Si -0.46 0.93 -3.30; N 2.42 -1.11 2.39"}, "cell 2": {"from_its_crystal_eV": -0.24, "film's_bonds_changed": {"broken": {"Si–Si": 1, "Si–N": 1, "Si–H": 1}, "made": {"Si–H": 1}}, "neighbours_Å": "H 1.72, N 2.19, Si 2.24, Si 2.29, Si 2.34, Si 2.49", "cell's_moment_μB": 0, "highest_filled_level": {"over_the_film's_valence_edge_eV": 0.14, "share_on_the_guest": 0.23}, "lowest_empty_level": {"over_the_film's_valence_edge_eV": 2.12, "share_on_the_guest": 0.16}, "atoms_within_3.6_Å_of_the_guest_xyz": "H -0.85 1.48 0.22; N 1.56 1.07 -1.11; Si -1.81 -0.72 -1.10; Si -0.12 1.41 1.75; Si 1.63 -1.40 0.79; Si -0.80 -1.55 1.56; Si 0.40 -1.99 -1.43; Si 2.12 2.19 0.04; N 0.64 -2.52 1.63; Si 1.42 0.52 -2.70; N -1.38 -2.35 -1.54; N 1.24 2.40 1.62; N 0.95 -1.19 -2.87; H -1.81 -2.48 1.04"}}}, "+1": {"mean_from_its_crystal_eV": {"r²SCAN": 1.24, "r²SCAN+rVV10": 1.24, "PBEsol": 1.18}, "mean_from_the_free_atom_eV": {"r²SCAN": -5.03, "r²SCAN+rVV10": -5.43, "PBEsol": -6.59, "HSE06": -4.42, "DD-PBE0": -4.39}, "r²SCAN_lowest_sites": {"cell 1": {"from_its_crystal_eV": 1.55, "charge_correction_in_that_eV": 0.16, "film's_bonds_changed": {"broken": {"Si–Si": 2, "Si–N": 2}, "made": {"Si–N": 1}}, "neighbours_Å": "Si 2.21, Si 2.22, N 2.29, N 2.33, Si 2.38, Si 2.44, Si 2.44", "cell's_moment_μB": 1.0, "guest's_Hirshfeld_moment_μB": 0.13, "lowest_empty_level": {"over_the_film's_valence_edge_eV": 0.02, "share_on_the_guest": 0.17}, "atoms_within_3.6_Å_of_the_guest_xyz": "Si 0.84 -1.02 1.77; Si -0.42 1.81 1.22; N -1.96 -1.11 0.37; N -0.66 1.47 -1.69; Si 2.21 -0.13 -0.86; Si -0.07 -1.52 -1.91; Si 0.84 2.07 -0.97; N 1.72 -1.50 -1.87; Si -2.25 1.84 -0.92; Si -3.17 0.13 0.35; N 2.31 1.42 -1.69; Si -1.70 -2.21 1.62; N -1.64 2.77 0.44; N -0.38 -1.72 2.75; N -0.94 -0.73 -3.18; Si -0.50 0.93 -3.32; N 2.41 -1.12 2.39; N 0.41 2.65 2.40"}, "cell 2": {"from_its_crystal_eV": 0.93, "charge_correction_in_that_eV": 0.21, "film's_bonds_changed": {"broken": {"Si–Si": 1, "Si–N": 1, "Si–H": 1}, "made": {"Si–H": 1}}, "neighbours_Å": "H 1.74, N 2.11, Si 2.26, Si 2.31, Si 2.40, Si 2.55", "cell's_moment_μB": 1.0, "guest's_Hirshfeld_moment_μB": 0.31, "highest_filled_level": {"over_the_film's_valence_edge_eV": -0.47, "share_on_the_guest": 0.21}, "lowest_empty_level": {"over_the_film's_valence_edge_eV": 0.24, "share_on_the_guest": 0.28}, "atoms_within_3.6_Å_of_the_guest_xyz": "H -0.84 1.50 0.23; N 1.55 1.00 -1.03; Si -1.89 -0.85 -0.90; Si -0.22 1.40 1.79; Si 1.57 -1.52 0.74; Si -0.84 -1.57 1.61; Si 0.38 -2.11 -1.39; Si 2.10 2.16 0.10; Si 1.42 0.47 -2.66; N 1.21 2.30 1.68; N 0.57 -2.58 1.62; N -1.39 -2.42 -1.43; N 0.88 -1.22 -2.79; H -1.89 -2.45 1.07"}}}, "+2": {"mean_from_its_crystal_eV": {"r²SCAN": 2.66, "r²SCAN+rVV10": 2.65, "PBEsol": 2.39}, "mean_from_the_free_atom_eV": {"r²SCAN": -3.61, "r²SCAN+rVV10": -4.02, "PBEsol": -5.38, "HSE06": -3.11, "DD-PBE0": -3.09}, "r²SCAN_lowest_sites": {"cell 1": {"from_its_crystal_eV": 3.08, "charge_correction_in_that_eV": 0.77, "film's_bonds_changed": {"broken": {"Si–Si": 2, "Si–N": 2}, "made": {"Si–N": 1}}, "neighbours_Å": "Si 2.23, Si 2.25, Si 2.32, N 2.33, N 2.34, Si 2.40, N 2.41, Si 2.45", "cell's_moment_μB": 0, "lowest_empty_level": {"over_the_film's_valence_edge_eV": 0.23, "share_on_the_guest": 0.17}, "atoms_within_3.6_Å_of_the_guest_xyz": "Si 0.74 -1.02 1.84; Si -0.64 1.78 1.21; Si 2.19 0.02 -0.79; N -0.77 1.44 -1.67; N -2.01 -1.16 0.31; Si -0.48 -1.51 -1.79; N 1.30 -1.35 -1.52; Si 0.71 2.13 -0.98; N 2.20 1.49 -1.70; Si -2.40 1.83 -0.96; Si -3.24 0.09 0.33; N -0.51 -1.71 2.75; Si -1.83 -2.23 1.63; N -1.82 2.76 0.41; N -1.18 -0.71 -3.13; Si -0.65 0.92 -3.31; N 0.20 2.61 2.39; N 2.32 -1.15 2.43"}, "cell 2": {"from_its_crystal_eV": 2.24, "charge_correction_in_that_eV": 0.87, "film's_bonds_changed": {"broken": {"Si–Si": 2, "Si–N": 1}}, "neighbours_Å": "H 1.72, H 1.76, N 2.14, Si 2.28, Si 2.34, Si 2.62", "cell's_moment_μB": 0, "lowest_empty_level": {"over_the_film's_valence_edge_eV": 0.45, "share_on_the_guest": 0.26}, "atoms_within_3.6_Å_of_the_guest_xyz": "H -0.77 1.51 0.29; H -0.84 0.25 -1.53; N 1.63 0.97 -0.99; Si -1.88 -0.88 -0.94; Si -0.55 -1.38 1.73; Si -0.06 1.46 1.80; Si 1.66 -1.52 0.63; Si 0.49 -2.12 -1.45; N 0.64 -2.58 1.56; N -1.29 -2.41 -1.43; Si 1.52 0.50 -2.66; Si 2.23 2.16 0.08; N 1.36 2.33 1.66; N 1.00 -1.20 -2.81"}}}, "+4": {"mean_from_its_crystal_eV": {"r²SCAN": 6.63, "r²SCAN+rVV10": 6.59, "PBEsol": 6.17}, "mean_from_the_free_atom_eV": {"r²SCAN": 0.36, "r²SCAN+rVV10": -0.08, "PBEsol": -1.6, "HSE06": 0.77, "DD-PBE0": 0.8}, "r²SCAN_lowest_sites": {"cell 1": {"from_its_crystal_eV": 6.95, "charge_correction_in_that_eV": 2.74, "film's_bonds_changed": {"broken": {"Si–Si": 3, "Si–N": 2}, "made": {"Si–N": 1}}, "neighbours_Å": "Si 2.23, Si 2.25, N 2.32, Si 2.33, N 2.35, Si 2.38, N 2.41, Si 2.46", "cell's_moment_μB": 0, "lowest_empty_level": {"over_the_film's_valence_edge_eV": -0.56, "share_on_the_guest": 0.18}, "atoms_within_3.6_Å_of_the_guest_xyz": "Si 0.75 -1.01 1.83; Si -0.60 1.81 1.19; N -0.78 1.43 -1.65; Si 2.20 0.03 -0.77; N -2.03 -1.13 0.33; Si -0.43 -1.50 -1.80; N 1.32 -1.34 -1.51; Si 0.71 2.14 -0.98; N 2.20 1.51 -1.67; Si -2.40 1.84 -0.92; N -0.53 -1.70 2.75; Si -3.25 0.11 0.35; Si -1.81 -2.20 1.62; N -1.80 2.79 0.44; N -1.14 -0.75 -3.17; Si -0.64 0.92 -3.30; N 2.30 -1.13 2.46; N 0.21 2.62 2.41"}, "cell 2": {"from_its_crystal_eV": 6.32, "charge_correction_in_that_eV": 3.01, "film's_bonds_changed": {"broken": {"Si–Si": 2, "Si–N": 1}, "made": {"Si–H": 1}}, "neighbours_Å": "H 1.72, H 1.75, N 2.15, Si 2.28, Si 2.33, Si 2.62", "cell's_moment_μB": 0, "lowest_empty_level": {"over_the_film's_valence_edge_eV": -0.26, "share_on_the_guest": 0.26}, "atoms_within_3.6_Å_of_the_guest_xyz": "H -0.78 1.51 0.28; H -0.83 0.24 -1.53; N 1.65 0.95 -0.99; Si -1.87 -0.90 -0.90; Si -0.57 -1.36 1.74; Si 1.65 -1.51 0.66; Si -0.10 1.48 1.81; Si 0.49 -2.13 -1.45; N 0.61 -2.56 1.58; N -1.29 -2.42 -1.41; Si 1.52 0.47 -2.64; Si 2.21 2.16 0.11; N 1.33 2.33 1.69; N 1.07 -1.26 -2.86"}}}}, "charges_with_no_value": {"+3": "In r²SCAN a hole lies in the film, or in a new bond between its anions, in most or all of the cells."}, "run_times": ["the guest's starting places, by geometry alone, 2 runs: 18 to 22 s each on 4 vCPUs (Intel Xeon).", "relaxations with a learned potential, and not DFT, 24 runs (125 atoms): 3 to 29 s each on one shared H100.", "relaxations at each charge, in r²SCAN at the searches' cutoff, in our DFT code, 2 runs (125 atoms): 5,293 to 5,655 s each on 16 vCPUs (Intel Xeon).", "relaxations at each charge, in r²SCAN at the searches' cutoff, in our DFT code, 6 runs (125 atoms): 292 to 1,542 s each on 4 vCPUs (AMD EPYC, AMD EPYC 9755).", "relaxations of the film with the guest taken out, in r²SCAN at the searches' cutoff, in our DFT code, 7 runs (124 atoms): 204 to 701 s each on 4 vCPUs (AMD EPYC 9755, Intel Xeon).", "single points in r²SCAN, with the search for lower states, in our DFT code, 7 runs (124 atoms): 100 to 326 s each on 8 vCPUs (AMD EPYC 9755, Intel Xeon).", "single points in r²SCAN, then r²SCAN+rVV10, then PBEsol, with the search for lower states, in our DFT code, 12 runs (124 to 125 atoms): 68 to 525 s each on 8 vCPUs (AMD EPYC, AMD EPYC 9755, Intel Xeon).", "single points in HSE06, then DD-PBE0, with the search for lower states, in our DFT code, 2 runs (124 atoms): 13 to 14 s each on one H200.", "single points in HSE06, then DD-PBE0, with the search for lower states, in our DFT code, 10 runs (125 atoms): 22 to 48 s each on one H100.", "the free atom in r²SCAN, in our DFT code (1 atoms): 29 s on 8 vCPUs (AMD EPYC).", "the free atom in r²SCAN+rVV10, in our DFT code (1 atoms): 34 s on 8 vCPUs (AMD EPYC).", "the free atom in PBEsol, in our DFT code (1 atoms): 9 s on 8 vCPUs (AMD EPYC).", "the free atom in HSE06, in our DFT code (1 atoms): 70 s on 8 vCPUs (AMD EPYC).", "the free atom in DD-PBE0, in our DFT code (1 atoms): 99 s on 8 vCPUs (AMD EPYC).", "the guest's own crystal, relaxed in r²SCAN, in our DFT code (2 atoms): 16 s on 8 vCPUs (AMD EPYC).", "the guest's own crystal, relaxed in r²SCAN+rVV10, in our DFT code (2 atoms): 17 s on 8 vCPUs (AMD EPYC).", "the guest's own crystal, relaxed in PBEsol, in our DFT code (2 atoms): 9 s on 8 vCPUs (AMD EPYC)."]}